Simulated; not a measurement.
{"formula": "NbPCl10", "space_group": "P-1", "property": "spin–orbit splittings at the band edges", "method": {"name": "r²SCAN with spin–orbit coupling", "program": "dft", "known_error": "In our tests on 11 semiconductors with no atom heavier than tellurium, r²SCAN's split-off energies were typically 5% under the measured ones (in Carrier and Wei, arXiv:cond-mat/0403409), while its gaps are usually too narrow, and its spin splittings have had only one test against measurement (Sakano et al., arXiv:1205.3005)."}, "notes": ["The bands, and so the gap, were made self-consistent with spin–orbit coupling, with no atom moved.", "The crystal has an inversion, which with time reversal keeps every level twofold, so no band's spins are split.", "Coordinates of k are in the reciprocal axes of the conventional cell.", "The remaining notes are on the crystal's structure and ground state.", "In a crystal of molecules, the gap in r²SCAN+rVV10 was typically 35 to 45% narrower than by G₀W₀ in our tests."], "values": {"r²SCAN_gap_without_the_coupling_eV": 2.55, "r²SCAN_gap_with_the_coupling_eV": 2.54, "valence_top_at": "zone-boundary point k = (0.5, 0, 0)", "conduction_bottom_at": "zone-boundary point k = (0.5, 0, 0)", "valence_spin_splitting_meV": 0, "valence_spin_splitting_coefficient_α_eV_Å": 0, "conduction_spin_splitting_meV": 0, "conduction_spin_splitting_coefficient_α_eV_Å": 0}, "structure": {"cell": {"a": 6.773, "b": 7.131, "c": 13.283, "alpha": 89.93, "beta": 87.75, "gamma": 105.63}, "sites": [["Nb", "1a", 0, 0, 0], ["Nb", "1b", 0, 0, 0.5], ["P", "2i", 0.3729, 0.5909, 0.24], ["Cl", "2i", 0.0893, 0.0069, 0.3269], ["Cl", "2i", 0.1204, 0.2797, 0.8947], ["Cl", "2i", 0.1063, 0.5209, 0.3111], ["Cl", "2i", 0.1353, 0.8115, 0.8834], ["Cl", "2i", 0.2449, 0.3034, 0.5198], ["Cl", "2i", 0.2509, 0.8335, 0.5357], ["Cl", "2i", 0.3152, 0.0808, 0.0806], ["Cl", "2i", 0.336, 0.5846, 0.0954], ["Cl", "2i", 0.4729, 0.1509, 0.7203], ["Cl", "2i", 0.4764, 0.5954, 0.7233]], "relaxed_in": "r²SCAN+rVV10", "starting_structure": "a measured one from the Crystallography Open Database"}, "ground_state": {"method": "r²SCAN+rVV10", "program": "dft", "energy_above_hull_meV_per_atom": 0, "magnetic_order": "none"}, "notes_on_the_results": {"notes": ["Without the coupling, neither edge is a threefold level that lies clear of the other bands, so no split-off energy is given.", "The remaining notes are on the crystal's structure and ground state.", "Its volume ends 7% smaller than in the measured structure from which it began. The calculation leaves out thermal and zero-point expansion."]}, "run_times": {"this_property": ["r²SCAN single point (24 atoms, 18 k-points): 13 s on 4 vCPUs (AMD EPYC).", "r²SCAN single point (24 atoms, 72 k-points): 15 s on 16 vCPUs (AMD EPYC).", "r²SCAN single point with band energies, 3 runs (24 atoms, 18 k-points): from 14 s (bands at 89 k-points) to 17 s (bands at 48 k-points) on 16 vCPUs (AMD EPYC), summing to 46 s.", "r²SCAN+SOC single point with band energies (24 atoms, 18 k-points, with a search for the band edges over many further k-points): 24 s on 16 vCPUs (AMD EPYC).", "Together these used 24 vCPU-minutes."]}}